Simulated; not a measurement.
{"formula": "PdAs", "space_group": "P6_3/mmc", "property": "optical response and colour of a metal", "method": {"name": "r²SCAN", "program": "dft", "known_error": "In our tests on 21 metals, its reflectance near 633 nm missed the measured one by 4 percentage points in the median, but by 19 to 28 in copper, TiN and AuAl₂, and in an earlier test by 38 in VN."}, "notes": ["The spectrum is that of independent particles, without local fields or spin–orbit coupling. The free electrons' damping isn't calculated, but taken as 0.1 eV. The transitions between bands are smeared by 0.1 eV, and their lifetimes, which would smooth peaks and dips, are left out.", "A reflectance is a flat surface's at normal incidence, and the colour is that of its mirror reflection in daylight. They and ε are means over polarisations. The film is free-standing and has that mean ε, and the sunlight is AM1.5G. The sphere is far smaller than the wavelength, and a value for a range is a mean over photon energy.", "The lowest plasmon is taken as the first energy at which ε₁ rises through zero with an ε₂ under 2, or under 5 if that zero is sharp. The strongest peak of energy loss can lie far higher. Over 8 eV ε₁ often grazes zero, so the plasmon can be many eV wide, and another zero could have counted. Its energy hasn't been tested against measurement."], "caution": "The crystal's structure or ground state is in some doubt; see the notes after the results.", "values": {"unscreened_plasma_energy_of_free_electrons_eV": 6.71, "least_unscreened_plasma_energy_over_polarisations_eV": 6.42, "polarisation_of_plasmon_and_onset": "along c", "lowest_plasmon_eV": 8.07, "interband_onset_eV": null, "reflectance_percent": {"450 nm": 57, "550 nm": 66, "633 nm": 73, "650 nm": 75}, "permittivity_at_633_nm": {"ε1": -15, "ε2": 13}, "interband_ε2": {"0.5 eV": 70, "0.75 eV": 46, "1 eV": 41, "1.25 eV": 33, "1.5 eV": 25, "2 eV": 12, "3 eV": 8.5, "5 eV": 7.6}, "plasmonic_quality_−ε1/ε2_at_633_nm": 1.1, "colour_CIELAB": {"L*": 85, "a*": 0, "b*": 8, "C*": 8}, "sunlight_absorbed_by_an_opaque_piece_percent": 28, "daylight_through_a_10_nm_film_percent": 29, "width_of_hyperbolic_range_eV": 0.0, "absorption_of_a_small_sphere_in_water_um2_per_um3": {"400 to 700 nm": 22, "700 to 1350 nm": 3.1}, "mean_interband_ε2_from_800_to_2500_nm": 41}, "structure": {"cell": {"a": 3.779, "c": 5.637}, "sites": [["Pd", "2a", 0, 0, 0], ["As", "2c", "1/3", "2/3", 0.25]], "relaxed_in": "r²SCAN", "starting_structure": "a calculated one from the Alexandria database"}, "ground_state": {"method": "r²SCAN", "program": "dft", "energy_above_hull_meV_per_atom": 67, "magnetic_order": "none"}, "notes_on_the_results": {"notes": ["The free electrons' plasma energy is 6.71 eV (6.4 across c and 7.3 along c). The plasmon is given for light polarised along c, where the crystal conducts best. That polarisation's ε₁ first rises through zero at 3.50 eV, but with an ε₂ of 6.0 that is too damped to count as a plasmon. The lowest zero that is sharp, or has little loss, is the plasmon at 8.07 eV.", "Up to 8 eV, the mean ε₂ of the transitions between bands has a local peak of 71 at 0.5 eV. For light polarised along c, the ε₂ of the transitions between bands is already over 1 at 0.3 eV, the lowest energy that is looked at, so no onset is given. A clear window, in which it stays under 1 just above the plasmon, is looked for only where the plasmon lies under 5 eV.", "The absorption of a small sphere of it in water has no strong, clear peak between 0.5 and 5 eV, but rises to 61 μm² per μm³ by 5 eV. The sphere's plasmon needs ε₁ near −3.5 and a small ε₂.", "From 4.40 eV to 4.89 eV, ε₁ is negative for one polarisation and positive for another, and that is the widest of several such stretches. But to count as hyperbolic it has to be larger in size than ε₂ in both, and no such range is 0.05 eV wide. Within that stretch it comes nearest at 4.76 eV, where ε is −0.91 + 7.0i across c and 0.30 + 7.7i along c.", "The remaining notes are on the crystal's structure and ground state.", "Another structure of this formula, one built by analogy with a form of NiAs, in space group Cmc2_1, lies 15 meV per atom below the crystal."]}, "run_times": {"this_property": ["r²SCAN single point with independent-particle optics (4 atoms, 1,152 k-points, 66 bands, k·p interpolation between the k-points): 62 s on 4 vCPUs (Intel Xeon)."]}}